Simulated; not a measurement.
{"material": "perovskite SrHfO₃ with 1 C for Hf in 8 formula units, stress-free", "wanted": "its permittivity, soft modes and gap, as a capacitor's dielectric", "series": ["perovskite SrMO₃ with 1 C for M in 8 formula units, stress-free: M changes", "perovskite SrHfO₃ with 1 M for Hf in 8 formula units, stress-free: M changes", "perovskite AHfO₃ with 1 C for Hf in 8 formula units, stress-free: A changes"], "method": "Plane-wave PAW DFT in VASP 6.6.1 (a patched build, r10), at 0 K and without spin, in a neutral periodic cell, Sr₈Hf₇CO₂₄. It has a cutoff of 600 eV, mostly the GW potentials, a correction for Pulay stress, and 8 k-points, moved a quarter of a step off Γ. The learned potential PET-MAD searched for distortions from 34 shaken starts, and PBEsol relaxed its lowest 3 minima and went on from the lowest. Each functional relaxed the atoms and the lattice itself, and went on downhill wherever a vibration at Γ was unstable, alone or with a strain, whose stiffness was taken from the learned potential. So only distortions with this cell's period were tried. Force constants are by central differences: along all 117 directions in PBEsol, and along the soft and polar ones (25 in r²SCAN+rVV10 and 25 in the LDA) in the others, with PBEsol's between the rest. Optical permittivities and Born charges are by perturbation theory, which VASP doesn't have for meta-GGAs. So each permittivity that is labelled r²SCAN+rVV10 has that functional's structure and forces, but PBEsol's optical part and Born charges on that structure. For fields of 1 MV/cm, the atoms are relaxed at fixed strain under the field's forces on their zero-field Born charges, with the symmetry that the field leaves. Gaps are on a finer mesh through Γ. A hybrid's is for the r²SCAN+rVV10 structure, as PBEsol's gap there plus the hybrid's change from it on a coarse mesh. The dielectric-dependent hybrid is PBE0 with its share of exact exchange set to 1 over PBEsol's mean optical permittivity there.", "definitions": "Permittivities are relative and at fixed strain, for one domain with classical ions at 0 K, and have no part from moving walls, hopping defects or carriers. a, b and c are the conventional axes of the ideal perovskite structure, as this cell deforms them. Where it shears them, values along a, b and c are along the three perpendicular directions that lie nearest to them. A mean is a third of the trace. A numerical range is for every force constant being 0.1 eV/Å² stiffer or softer, and a permittivity is given as over a value where a direction that carries a dipole is too flat to resolve. The permittivity between two fields is the change in electric displacement over the change in field, each applied to the relaxed cell. An axis's soft mode is the lowest transverse vibration that gives at least a tenth of the ions' permittivity along it, or else the one that gives most. Where several give about a tenth, a slight change in the forces can change which that is. A negative frequency is an imaginary one. A polar distortion is one that allows a polarisation which the ions on their ideal sites wouldn't, and may be only a dopant's off-centring. Shifts are from the nearest ideal sites, less the anions' mean shift. Their polarisation has no part from the electrons, and includes that of the atoms that move around a dopant or vacancy, which isn't ferroelectricity. Space groups hold within 0.012 Å, and coordinations are Hoppe's effective ones. A cell's framework is the bonds of the cations on Hf's sites, up to 1.3 times each one's mean length. The cell counts as its phase while it keeps most of the ideal framework's bonds, gains few others, and keeps roughly its shape, so it may be tilted, distorted, or rebuilt around a dopant.", "known_errors": ["Against measurements, where the first method is judged by marks that were set beforehand. In these checks alone, a cell with any polar distortion counts as having a 1/ε of 0, since none of the measured crystals is ferroelectric.", "1/ε of zirconates, hafnates, scandates and like perovskites at room temperature, in r²SCAN+rVV10, PBEsol and the LDA: 22 values are off by a mean 10%, 13% and 11%, or with signs −2.5%, −8% and −2.3% (mark 20%). That passes.", "1/ε between undoped oxides or their axes, in r²SCAN+rVV10, PBEsol and the LDA: 20 changes are off by 23%, 24% and 26% of their mean size (mark 50%); the sign is right in 20, 20 and 20 of 20 (mark 80%). That passes. Scored again afterwards, with each polar cell's own permittivity: 20 changes are off by 24%, 26% and 26% of their mean size; the sign is right in 20, 19 and 20 of 20.", "1/ε with doping or alloying, in rutile, perovskites and MgO, where Al in rutile has only a sign, in r²SCAN+rVV10, PBEsol and the LDA: 7 changes are off by 132%, 122% and 136% of their mean size (mark 50%); the sign is right in 8, 5 and 7 of 10 (mark 80%). That misses. Scored again afterwards, with each polar cell's own permittivity: 7 changes are off by 62%, 72% and 63% of their mean size; the sign is right in 8, 6 and 7 of 10.", "The permittivity in a field has no check against measurements for such oxides.", "Undoped oxides' soft modes at room temperature, in r²SCAN+rVV10, PBEsol and the LDA: 11 values are off by a mean 17%, 27% and 15%, or with signs −14%, −27% and −9% (mark 15%). That misses.", "Undoped oxides' lattice constants at room temperature, in r²SCAN+rVV10, PBEsol and the LDA: 12 values are off by a mean 0.2%, 0.3% and 1.2%, or with signs −0.2%, −0.3% and −1.2% (mark 0.5%). That passes.", "Undoped oxides' optical permittivity, which for the first method is PBEsol's on its structure, in r²SCAN+rVV10, PBEsol and the LDA: 7 values are off by a mean 15%, 16% and 15%, or with signs 15%, 16% and 15% (mark 10%). That misses.", "Undoped oxides' gaps, mostly optical ones, in HSE06, the dielectric-dependent hybrid, r²SCAN+rVV10, PBEsol and the LDA: 18 values are off by a mean 8%, 6%, 29%, 42% and 40%, or with signs −2.6%, 3.0%, −29%, −42% and −40% (mark 10%); 11 changes are off by 38%, 20%, 38%, 48% and 43% of their mean size (mark 50%); the sign is right in 10, 11, 10, 9 and 10 of 11 (mark 80%). That passes.", "A ferroelectric cell's permittivity is that of one frozen domain. So a dopant or strain that makes it more polar can lower it here, and yet raise it at room temperature, by bringing the Curie point nearer. No such permittivity has a check against measurements.", "A finer k-mesh moved a soft mode's force constant by up to 0.1 eV/Å² in rutile, anatase and SrTiO₃, which is about 3% of a permittivity of 100, and 30% of one of 1,000. Equivalent axes can differ by as much. Four cases were repeated whole on finer meshes, which moved their gaps by under 1%.", "In the first 63 repeats in Quantum ESPRESSO, with other potentials, PBEsol's 1/ε differed by a median 3%. Soft crystals differed more: KTaO₃'s permittivity was about 330 here and 2,500 there, and BaO's 109 and 75.", "A doped cell is one arrangement, and not an average over them. So the arrangement, and the cell's shape, can decide the sign of a change, and of a trend with the share.", "The learned potential slightly favours polar forms. Of the first 135 cells that were searched again from another seed, two ended lower, by 1 and 4 meV per formula unit. "], "static_permittivity_along_a_b_c": {"r²SCAN+rVV10": [23.4, 24.2, 21.8], "PBEsol": [25.4, 26.4, 23.7], "LDA": [23.4, 24.4, 22.2]}, "mean_static_permittivity": {"r²SCAN+rVV10": 23.1, "PBEsol": 25.2, "LDA": 23.4}, "principal_static_permittivities": {"r²SCAN+rVV10": [21.1, 21.6, 26.7], "PBEsol": [23.0, 23.4, 29.2], "LDA": [21.6, 21.8, 26.7]}, "optical_permittivity_along_a_b_c": {"PBEsol on the r²SCAN+rVV10 structure": [4.18, 4.23, 4.19], "PBEsol": [4.18, 4.23, 4.19], "LDA": [4.22, 4.26, 4.22]}, "along b (the most polarisable axis in PBEsol)": {"static_permittivity's_numerical_range": {"r²SCAN+rVV10": [23.4, 25.1], "PBEsol": [25.3, 27.8], "LDA": [23.6, 25.6]}, "permittivity_between_fields_of_±1_MV_per_cm": {"r²SCAN+rVV10": 24.2, "PBEsol": 26.4, "LDA": 24.5}, "polarisation_gained_in_each_field_uC_per_cm2": {"r²SCAN+rVV10": [2.08, 2.03], "PBEsol": [2.29, 2.2], "LDA": [2.12, 2.04]}, "energy_stored_in_each_field_J_per_cm3": {"r²SCAN+rVV10": [1.05, 1.01], "PBEsol": [1.15, 1.09], "LDA": [1.06, 1.01]}}, "soft_mode_along_a_b_c_per_cm": {"r²SCAN+rVV10": [249, 202, 231], "PBEsol": [242, 51, 196], "LDA": [251, 246, 228]}, "its_share_of_the_ions'_permittivity": {"r²SCAN+rVV10": [0.17, 0.08, 0.14], "PBEsol": [0.14, 0.08, 0.09], "LDA": [0.1, 0.07, 0.13]}, "the_cell's_lowest_and_highest_optical_vibration_per_cm": {"PBEsol": [51, 1401]}, "gap_eV": {"r²SCAN+rVV10": 4.84, "PBEsol": 4.26, "LDA": 4.24, "HSE06": 5.93, "dielectric-dependent hybrid": 6.58}, "dielectric-dependent_hybrid's_share_of_exact_exchange": 0.238, "space_group": {"r²SCAN+rVV10": "P1, with a polar distortion", "PBEsol": "P1, with a polar distortion", "LDA": "P1, with a polar distortion"}, "a_b_c_A": {"r²SCAN+rVV10": [4.063, 4.079, 4.068], "PBEsol": [4.062, 4.079, 4.063], "LDA": [4.022, 4.041, 4.024]}, "angles_deg": {"r²SCAN+rVV10": [89.3, 90.9, 90.9], "PBEsol": [89.3, 90.9, 91.0], "LDA": [89.3, 90.9, 91.1]}, "volume_per_formula_unit_A3": {"r²SCAN+rVV10": 67.4, "PBEsol": 67.3, "LDA": 65.39}, "mean_polar_shift_of_Hf_along_a_b_c_A": {"r²SCAN+rVV10": [-0.036, 0.052, 0.028], "PBEsol": [-0.034, 0.052, 0.027], "LDA": [-0.035, 0.048, 0.026]}, "polarisation_of_the_ions'_shifts_by_formal_charges_uC_per_cm2": {"r²SCAN+rVV10": 24.3, "PBEsol": 23.9, "LDA": 24.0}, "mean_angle_at_the_anions_that_join_octahedra_deg": {"r²SCAN+rVV10": 155.6, "PBEsol": 154.7, "LDA": 153.9}, "what_explains_them_in_r²SCAN+rVV10": {"by_element": {"Sr": {"mean_bond_A": 2.676, "shortest_bond_A": 2.428, "coordination": 8.1, "largest_shift_A": 0.46, "mean_PBEsol_born_charge_along_a_b_c_e": [2.51, 2.55, 2.51]}, "Hf": {"mean_bond_A": 2.061, "shortest_bond_A": 1.889, "coordination": 5.6, "largest_shift_A": 0.15, "mean_PBEsol_born_charge_along_a_b_c_e": [5.32, 5.32, 5.34]}, "C": {"mean_bond_A": 1.292, "shortest_bond_A": 1.288, "coordination": 3.0, "largest_shift_A": 1.18, "mean_PBEsol_born_charge_along_a_b_c_e": [1.93, 3.07, 2.6]}, "O": {"largest_shift_A": 0.73, "mean_PBEsol_born_charge_along_a_b_c_e": [-2.47, -2.53, -2.5]}}, "framework's_bonds": {"ideal": 48, "lost": 3, "new": 0}, "valence_edge": {"over_the_mean_potential_at_the_oxygen_cores_eV": 121.79, "elements'_shares": {"O": 0.93}}, "conduction_edge": {"over_the_mean_potential_at_the_oxygen_cores_eV": 126.62, "elements'_shares": {"Hf": 0.75, "Sr": 0.11, "O": 0.1}}}, "changes": {"from": "perovskite SrHfO₃, stress-free", "1000 over the mean static permittivity": {"r²SCAN+rVV10": 6.8, "PBEsol": 6.4, "LDA": 6.8, "methods_agree_on_the_sign": "yes"}, "the permittivity between fields of ±1 MV/cm along the most polarisable axis": {"r²SCAN+rVV10": -3.9, "PBEsol": -5.0, "LDA": -4.7, "methods_agree_on_the_sign": "yes"}, "the gap, in eV": {"r²SCAN+rVV10": 0.06, "PBEsol": 0.08, "LDA": 0.1, "HSE06": 0.07, "dielectric-dependent hybrid": 0.19, "methods_agree_on_the_sign": "yes"}}, "r²SCAN+rVV10_structure": {"cell_A": [[8.126, -0.062, -0.062], [-0.062, 8.158, 0.048], [-0.062, 0.048, 8.135]], "fractional_positions": {"Sr": "0.9764 0.0017 0.0062; 0.0301 0.9999 0.5105; 0.9758 0.5395 0.0146; 0.0176 0.4694 0.4962; 0.4763 0.0293 0.9750; 0.5045 0.0097 0.4993; 0.4854 0.5099 0.9952; 0.5076 0.4778 0.5097", "Hf": "0.2525 0.2518 0.2504; 0.2527 0.7461 0.2492; 0.2538 0.7533 0.7462; 0.7533 0.2495 0.2446; 0.7482 0.2579 0.7563; 0.7434 0.7554 0.2562; 0.7507 0.7502 0.7465", "C": "0.1513 0.3015 0.8279", "O": "0.2047 0.2284 0.9595; 0.0033 0.2063 0.2764; 0.2845 0.9978 0.2574; 0.2843 0.2786 0.4801; 0.0392 0.2296 0.7380; 0.2945 0.9790 0.7078; 0.2905 0.7595 0.9970; 0.9991 0.7823 0.2213; 0.2138 0.4967 0.2052; 0.2115 0.7046 0.4995; 0.0039 0.7777 0.7876; 0.1944 0.4508 0.7958; 0.8129 0.2800 0.9999; 0.5021 0.2767 0.1977; 0.7107 0.0016 0.2050; 0.7357 0.2253 0.5003; 0.5204 0.2906 0.7879; 0.7302 0.0030 0.7861; 0.7248 0.7155 0.0008; 0.4986 0.7091 0.2932; 0.7848 0.5009 0.2811; 0.7738 0.8077 0.5016; 0.5008 0.6919 0.7236; 0.8018 0.5035 0.7131"}}, "run_times": ["a search with the learned potential PET-MAD (40 atoms): 267 s on 16 vCPUs (Intel Xeon).", "PBEsol relaxation in VASP, 4 runs (40 atoms): 341 to 582 s each on 32 vCPUs (AMD EPYC).", "PBEsol forces on displaced atoms in VASP, 13 runs (40 atoms): 1,307 to 2,486 s each on 32 vCPUs (AMD EPYC, Intel Xeon).", "r²SCAN+rVV10 relaxation in VASP (40 atoms): 1,247 s on 32 vCPUs (AMD EPYC).", "PBEsol permittivity and Born charges by perturbation theory in VASP, 2 runs (40 atoms): 2,608 to 4,183 s each on 32 vCPUs (AMD EPYC, Intel Xeon).", "r²SCAN+rVV10 forces on displaced atoms in VASP, 10 runs (40 atoms): 907 to 1,214 s each on 32 vCPUs (AMD EPYC, Intel Xeon).", "r²SCAN+rVV10 relaxation under constant forces in VASP, 2 runs (40 atoms): 911 to 1,111 s each on 32 vCPUs (AMD EPYC).", "r²SCAN+rVV10 levels on a fine mesh in VASP (40 atoms): 697 s on 32 vCPUs (AMD EPYC).", "PBEsol relaxation under constant forces in VASP, 2 runs (40 atoms): 356 to 391 s each on 32 vCPUs (AMD EPYC).", "PBEsol levels on a fine mesh in VASP, 2 runs (40 atoms): 617 to 695 s each on 32 vCPUs (AMD EPYC).", "LDA relaxation in VASP (40 atoms): 467 s on 32 vCPUs (AMD EPYC).", "LDA forces on displaced atoms in VASP, 5 runs (40 atoms): 465 to 1,226 s each on 32 vCPUs (AMD EPYC, Intel Xeon).", "LDA permittivity and Born charges by perturbation theory in VASP (40 atoms): 2,568 s on 32 vCPUs (AMD EPYC).", "LDA relaxation under constant forces in VASP, 2 runs (40 atoms): 176 to 306 s each on 32 vCPUs (AMD EPYC, Intel Xeon).", "LDA levels on a fine mesh in VASP (40 atoms): 625 s on 32 vCPUs (AMD EPYC).", "HSE06 single point in VASP (40 atoms): 999 s on 32 vCPUs (Intel Xeon).", "dielectric-dependent hybrid single point in VASP (40 atoms): 986 s on 32 vCPUs (AMD EPYC)."]}